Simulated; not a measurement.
{"material": "amorphous Ta₅₂Al₄₈ oxide", "nominal_atomic_percent": {"Al": 15.89, "O": 66.89, "Ta": 17.22}, "how_its_cells_were_made": "The learned potential PET-MAD-S 1.6 cooled 6 melts of about 103 atoms (starting temperature 3900 to 4500 K) at 87 to 99 K/ps, with its pressure corrected to DFT's, to 45% of their starting temperature, and then to 300 K in a few ps. VASP, in r²SCAN+rVV10 without spin, then relaxed each glass's atoms and volume at 0 K. Springs kept the hot anions from pairing. So fast a quench leaves more disorder than a real glass has, and the composition may really crystallise or unmix.", "cell": "Number 6 of 6. One cell's values scatter about the glass's.", "atoms_in_the_cell": {"Al": 16, "O": 69, "Ta": 18}, "structure": {"method": "A learned potential's quench, last relaxed in r²SCAN+rVV10 by our DFT code.", "cubic_cell_side_angstrom": 10.78, "positions_angstrom": {"Al": [[0.51, 5.06, 0.59], [0.18, 1.25, 4.67], [1.51, 2.02, 1.53], [1.94, 10.56, 9.94], [0.26, 9.2, 8.33], [2.75, 4.51, 2.06], [6.99, 3.32, 5.97], [6.69, 5.36, 4.42], [9.98, 1.24, 8.56], [6.5, 2.11, 1.0], [9.99, 8.64, 5.15], [4.25, 0.75, 0.29], [0.26, 4.18, 8.45], [9.08, 2.7, 10.74], [1.29, 7.03, 9.71], [2.78, 5.33, 5.23]], "O": [[0.7, 0.25, 8.67], [10.19, 5.04, 7.13], [8.27, 1.89, 1.56], [6.25, 0.38, 0.33], [6.24, 6.89, 5.02], [8.47, 10.05, 1.14], [6.16, 9.35, 9.03], [1.68, 1.37, 5.65], [3.76, 10.46, 9.64], [9.47, 6.83, 5.51], [7.29, 3.14, 10.48], [9.45, 5.08, 3.28], [1.19, 8.93, 10.03], [8.94, 7.43, 1.85], [5.19, 7.37, 10.41], [1.86, 8.96, 7.23], [5.28, 7.27, 7.52], [0.61, 1.34, 2.94], [5.78, 2.43, 2.58], [1.02, 5.43, 4.77], [2.38, 0.92, 0.43], [0.18, 7.31, 8.38], [6.62, 10.39, 6.7], [5.64, 4.03, 4.97], [7.04, 3.31, 7.67], [2.96, 9.9, 4.24], [7.78, 8.2, 10.4], [0.02, 9.81, 1.58], [3.1, 3.59, 5.29], [4.38, 1.37, 5.04], [4.91, 2.4, 10.75], [5.37, 7.78, 2.34], [6.8, 5.41, 2.68], [9.91, 8.86, 6.95], [1.41, 3.13, 7.68], [8.19, 9.21, 5.04], [0.26, 8.01, 3.83], [3.0, 2.77, 2.67], [10.01, 2.93, 9.15], [5.64, 9.43, 4.36], [0.06, 6.92, 0.28], [10.55, 1.68, 0.68], [5.82, 1.27, 8.56], [4.36, 10.67, 1.86], [7.13, 5.89, 0.33], [0.41, 10.2, 5.24], [2.9, 7.24, 9.04], [4.22, 3.16, 8.0], [7.57, 7.84, 7.38], [10.37, 2.94, 5.06], [1.52, 3.67, 0.99], [2.81, 8.18, 2.35], [4.09, 5.1, 1.05], [9.57, 9.41, 9.54], [8.01, 4.62, 5.37], [4.32, 9.21, 6.57], [9.34, 0.93, 6.92], [2.8, 7.29, 5.15], [7.19, 1.79, 5.18], [3.34, 5.41, 3.54], [8.35, 6.06, 8.81], [3.01, 5.59, 6.95], [3.29, 0.63, 7.3], [8.59, 0.93, 9.63], [9.58, 4.43, 0.66], [1.38, 5.81, 2.03], [9.28, 0.62, 4.0], [5.79, 5.22, 9.1], [1.02, 5.2, 9.66]], "Ta": [[2.27, 10.3, 5.88], [1.78, 7.07, 3.45], [5.43, 6.35, 1.15], [8.5, 5.67, 1.74], [6.24, 8.47, 5.94], [3.34, 7.39, 7.28], [6.66, 7.02, 9.13], [9.67, 0.63, 2.05], [7.56, 10.17, 10.17], [9.36, 6.93, 7.43], [9.89, 8.59, 0.49], [8.13, 0.31, 5.68], [2.9, 2.54, 6.84], [4.32, 9.28, 3.0], [4.5, 2.74, 3.9], [10.05, 4.75, 5.09], [4.99, 10.57, 8.05], [5.85, 3.36, 9.1]]}}, "density": {"method": "The volume that VASP's r²SCAN+rVV10 gave after the learned potential's quench.", "known_error": "It was 4% from the measured density (root mean square) in 45 oxide glasses and dense films.", "g_per_cm3": 6.35}, "thermal_conductivity": {"method": "Calculated by the harmonic theory of Allen and Feldman, in r²SCAN+rVV10 without spin, by our plane-wave PAW DFT code. That relaxed the cell's atoms again at its volume, to 0.003 eV/Å, and found its force constants by perturbation theory, at 500 eV and Γ. They were interpolated to 4×4×4 wavevectors, with the long-ranged forces of the Born charges. A mode's diffusivity sums its couplings to the others by the heat flux, and we gave that sum's delta function a Gaussian's standard deviation of 1.3 meV, which is four spacings of the lower half of the modes. The modes have Bose–Einstein statistics, and the structure is frozen at every temperature. Anharmonicity, the long free paths of sound waves, any electrons' heat and a film's interfaces are left out.", "known_error": "It usually reads low, and it failed its check on films. For about 55 bulk oxide glasses at room temperature, it gave a median 0.8 of the measured value, and 0.65 to 1.1 for eight in ten. About a quarter of those were measured as diffusivities, which we multiplied by our own heat capacities. For 19 oxide and nitride films the median was 0.8 too, but that range was 0.5 to 1.6, and it predicted the changes between one laboratory's films no better than assuming none. In–Zn and In–Ga–Zn oxides read 0.45 to 0.75, and no oxide of Hf or Zr could be checked. Other temperatures are nearly unchecked, and the cold values can be much lower still, as Si₃N₄'s was at 100 K.", "at_300_k_w_per_m_k": 0.816, "along_x_y_and_z_at_300_k_w_per_m_k": [0.805, 0.864, 0.779], "by_temperature_w_per_m_k": {"100 K": 0.357, "150 K": 0.523, "200 K": 0.65, "250 K": 0.745, "300 K": 0.816, "400 K": 0.91, "500 K": 0.964, "600 K": 0.998}}, "dielectric_response": {"method": "Perturbation theory in r²SCAN+rVV10 by our DFT code, on a shifted 2×2×2 mesh, with the ions' part from the harmonic modes at Γ. One soft mode can dominate that part in a cell.", "known_error": "These weren't themselves checked against measurements. In 356 oxide cells both constants were a median 2% above those of a method in VASP, whose static constant erred by about 25% against measured oxides. That one was 1.6 to 1.8 times too high for five of nine films with much La or Zr, and only 0.4 to 0.6 of the four highest measured constants, those of Nb₂O₅, SrTa₂O₆, LaLuO₃ and a bismuth borate.", "electronic_dielectric_constant": 3.77, "static_dielectric_constant": 13.5, "mean_born_charges_e": {"Al": 3.17, "O": -2.17, "Ta": 5.52}}, "run_times": ["r²SCAN+rVV10 relaxation, perturbation theory with a field and Allen–Feldman sums in our DFT code (103 atoms): 553 s on 16 vCPUs (AMD EPYC)."]}